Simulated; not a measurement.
{"formula": "Ca4FeO5", "space_group": "C2/m", "property": "lattice thermal conductivity", "of": {"temperature_K": 300}, "method": {"name": "the phonons' Boltzmann equation with three-phonon, four-phonon and isotope scattering but none by spins, and wave-like tunnelling between branches, on forces from r²SCAN+U", "program": "The DFT code, phono3py 4.13 and FourPhonon 1.3, with our own scripts for the force constants", "known_error": "In our test of r²SCAN near 300 K on 7 crystals with such strongly damped phonons, it was typically a factor of 1.4 from the measured value, and mostly too low. None of those was a metal or a magnet, or held hydrogen."}, "notes": ["The crystal is taken as perfectly ordered, and any mixing of its elements on one kind of site, as in a solid solution, would usually lower the conductivity, and greatly if their masses differ widely.", "The conductivity is a mean over directions, for the perfect lattice as it is at 0 K, whether or not that survives to this temperature.", "The force constants were fitted to the forces in 36 randomly displaced supercells, with Born charges found by perturbation theory with PBEsol+U, on the crystal as relaxed in that, with a U of 3.5 eV on Fe.", "The strongest bonds set the cubic forces' share, which says little of a loosely held atom.", "The carriers' medians are weighted by the heat that each mode carries, and that of the free path needn't be the product of the other two. These medians follow whichever modes still carry the heat, so more scattering can raise them.", "Branches are counted from the lowest at each wavevector.", "The phonons' mesh has 910 wavevectors, and a listed mode's share of the heat is that of all its equivalent wavevectors together. The modes nearest Γ also stand for the longer waves that the mesh misses, so their shares, and those of the lowest frequencies, depend on the mesh. The four-phonon rates are sampled at random, so the lifetime and share of a mode that is scattered mostly that way can be far off.", "Tunnelling between branches is in the conductivity, and is left out of the shares of the heat and of the medians.", "An element's sites are numbered in the order in which the structure lists them.", "The heat capacity and the diffusivity too are the vibrations' alone.", "Wavevectors q are in the reciprocal axes of the conventional cell.", "The remaining notes are on the crystal's structure and ground state.", "In our tests on oxides, the gap in r²SCAN with a U missed measured ones by 0.5 eV on average, and was about as often too wide as too narrow.", "r²SCAN+U can choose the wrong magnetic order, or give one to a crystal that really has none.", "With a U, an order of the d orbitals can distort a crystal far more than it really does."], "caution": "Some of these results are doubtful; see the notes after them.", "structure": {"cell": {"a": 10.411, "b": 4.744, "c": 7.349, "beta": 134.12}, "sites": [["Ca", "4i", 0.2062, 0, 0.6062], ["Ca", "4i", 0.4005, 0, 0.1975], ["Fe", "2a", 0, 0, 0], ["O", "2b", 0, 0.5, 0], ["O", "4i", 0.0908, 0, 0.8128], ["O", "4i", 0.299, 0, 0.3966]], "relaxed_in": "r²SCAN+U (U = 2.5 eV on Fe)", "starting_structure": "a calculated one from the Alexandria database"}, "values": {"conductivity_W_per_m_K": 6.7, "conductivity_by_axis_W_per_m_K": {"a": 7.0, "b": 7.9, "c": 7.0}, "principal_conductivities_W_per_m_K": [4.8, 7.3, 7.9], "isotopically_pure_conductivity_W_per_m_K": 6.7, "conductivity_in_100_nm_grains_W_per_m_K": 3.9, "conductivity_by_axis_within_one_100_nm_grain_W_per_m_K": {"a": 4.1, "b": 4.0, "c": 4.2}, "frequency_below_which_heat_is_carried_in_100_nm_grains_cm-1": {"50%": 117, "90%": 328}, "percent_of_heat_by_the_lowest_three_branches_in_100_nm_grains": 54, "lattice_thermal_diffusivity_mm2_per_s": 2.5, "isochoric_heat_capacity_MJ_per_m3_K": 2.67, "heat_carriers": {"median_free_path_nm": 57, "median_speed_km_per_s": 4.2, "median_lifetime_ps": 11, "percent_of_heat_capacity_that_carries_half_the_heat": 0.28}, "frequency_below_which_heat_is_carried_cm-1": {"50%": 65, "90%": 261}, "percent_of_heat_by_frequency_cm-1": {"0 to 50": 41, "50 to 100": 26, "100 to 150": 7, "150 to 200": 7, "200 to 250": 8, "250 to 300": 3, "300 to 350": 3, "over 350": 4}, "percent_of_heat_by_branch": {"1": 35, "2": 30, "3": 8, "4": 1, "5": 1, "6": 2, "7 to 30": 22}, "modes_that_carry_the_most_heat": [{"branch": 2, "at": "q = (0, 1/13, 0)", "equivalent_wavevectors": 2, "frequency_cm-1": 24, "speed_km_per_s": 4.5, "lifetime_ps": 240, "percent_of_heat": 7.1}, {"branch": 1, "at": "q = (0, 1/13, 0)", "equivalent_wavevectors": 2, "frequency_cm-1": 22, "speed_km_per_s": 4.1, "lifetime_ps": 260, "percent_of_heat": 6.4}, {"branch": 1, "at": "q = (1/5, 1/13, −1/7)", "equivalent_wavevectors": 4, "frequency_cm-1": 39, "speed_km_per_s": 4.4, "lifetime_ps": 88, "percent_of_heat": 5.7}, {"branch": 2, "at": "q = (1/5, 0, −1/7)", "equivalent_wavevectors": 2, "frequency_cm-1": 32, "speed_km_per_s": 4.5, "lifetime_ps": 120, "percent_of_heat": 5.0}, {"branch": 1, "at": "q = (1/5, 0, −1/7)", "equivalent_wavevectors": 2, "frequency_cm-1": 32, "speed_km_per_s": 4.5, "lifetime_ps": 110, "percent_of_heat": 4.4}, {"branch": 1, "at": "q = (1/5, 2/13, −1/7)", "equivalent_wavevectors": 4, "frequency_cm-1": 55, "speed_km_per_s": 4.3, "lifetime_ps": 50, "percent_of_heat": 2.5}, {"branch": 1, "at": "q = (1/5, 0, 0)", "equivalent_wavevectors": 2, "frequency_cm-1": 38, "speed_km_per_s": 4.2, "lifetime_ps": 53, "percent_of_heat": 2.3}, {"branch": 1, "at": "q = (0, 0, 1/7)", "equivalent_wavevectors": 2, "frequency_cm-1": 39, "speed_km_per_s": 4.2, "lifetime_ps": 43, "percent_of_heat": 1.9}], "heat_capacity_weighted_anharmonic_linewidth_percent_of_frequency": 4.0, "that_linewidth_without_four_phonon_scattering_percent": 2.4, "cubic_forces_at_classical_thermal_displacements_percent_of_harmonic": 15, "four_phonon_percent_of_heat_carrying_phonons_scattering": 18, "tunnelling_percent_of_conductivity": 9}, "ground_state": {"method": "r²SCAN+U", "program": "dft", "energy_above_hull_meV_per_atom": 36, "magnetic_order": "antiferromagnetic"}, "notes_on_the_results": {"notes": ["The direction of the lowest principal value lies 23° from the normal to b and c.", "The forces are those of the antiferromagnetic state that was calculated, at 0 K. Its spins or orbitals then have less symmetry than the crystal, so the fit averages the force constants over their domains, and misses the harmonic forces by 1.7%. Heat that the spins carry is left out, and so is their scattering of phonons. That scattering would lower the lattice's part, above all where the spins are disordered. In our test at 300 K, MnF₂, MnO and MnTe, and NiO and Fe₂O₃ with a U, came out at 0.7 to 1.4 times their measured conductivities, but Cr₂O₃ at 3.4 times.", "The conductivity would be 29% higher without four-phonon scattering, and unchanged in the relaxation-time approximation.", "Our own correction for the longest sound waves, which phono3py's mesh samples poorly, gives 13% of the conductivity.", "The grains' walls are taken to scatter every phonon. The conductivity in grains includes 0.58 W/(m K) of tunnelling, which was calculated again with the walls' scattering added to the modes' widths. The values by axis within one grain include tunnelling.", "Tunnelling isn't calculated again for the mean values without four-phonon scattering and with one isotope of each element, but is held at 0.58 W/(m K).", "By the fitted force constants, the lowest optical mode at Γ is 109 cm⁻¹, moving the atoms mostly along b, with 63% of its kinetic energy on Fe and 33% on O (31% on O1); and the lowest mode of the waves that double the cell, at q = (1, 0, 1/2), is 102 cm⁻¹, moving the atoms mostly along b, with 84% of its kinetic energy on Fe and 13% on O (11% on O1). A mode can be low because its atoms are heavy, so these shares needn't show which atom is held most loosely.", "At 300 K its phonons are strongly damped. Heat then also shifts their frequencies, which is left out, and can change the value by a third or more.", "A separate calculation of its harmonic spectrum, by frozen waves, found no imaginary mode at its own wavevectors.", "The remaining notes are on the crystal's structure and ground state.", "The crystal's relaxation began in space group I4 with 10 atoms in the primitive cell, and didn't keep that symmetry.", "The lowest calculated mixture of competing phases rests on the fitted energy of Fe, with which that metal's compounds are usually off by 0.1 eV for each of its atoms, and seldom by over 0.3. Alloys and other metal-rich compounds of Fe are left out in r²SCAN+U, and one of them might lower the mixture."]}, "run_times": {"this_property": ["Drawing of randomly displaced supercells: 3 s on 4 vCPUs (AMD EPYC).", "r²SCAN+U single point, 40 runs (spin-polarised): from 47 s (120 atoms, 4 k-points) to 13 min (200 atoms, 2 k-points) on 16 vCPUs, summing to 2.2 h.", "PBEsol+U single point, 2 runs (40 atoms, 24 k-points, spin-polarised): 11 to 23 s each on 16 vCPUs (AMD EPYC).", "PBEsol+U search for the lowest filling of the orbitals (40 atoms, 4 k-points, spin-polarised, light settings): 94 s on 4 vCPUs (Intel Xeon).", "PBEsol+U relaxation, 2 runs (40 atoms, spin-polarised): 56 s (72 k-points, 2 steps) and 1.7 min (24 k-points, 8 steps) on 16 vCPUs (Intel Xeon).", "PBEsol+U single point with band energies, 2 runs (40 atoms, 72 k-points, spin-polarised): 31 s (bands at 20 k-points) and 45 s (bands at 46 k-points) on 16 vCPUs (AMD EPYC).", "PBEsol+U DFPT permittivity and Born charges with their ground state (40 atoms, 3×3×3 k-mesh, further k-points of its own for the field's response, spin-polarised): 4.2 min on 16 vCPUs (Intel Xeon).", "phono3py and FourPhonon, phonon Boltzmann transport with three-phonon scattering and randomly sampled four-phonon processes, after a fit of force constants to given forces (10 atoms, 910 three-phonon q-points): 5.7 min on 16 vCPUs (Intel Xeon).", "Together these used 39 vCPU-hours."]}}